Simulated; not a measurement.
{"formula": "MnRe2O8", "space_group": "C2/m", "property": "electric field gradients and quadrupole couplings", "method": {"name": "r²SCAN+U+rVV10 (U = 1.7 eV on Mn)", "program": "dft", "known_error": "In our tests on 74 crystals, none a known magnet or with a U, 83 quadrupole couplings lay typically 10% from the measured ones, but small ones can be far off, and in four salts with nearly degenerate d orbitals Fe's Mössbauer splittings were mostly 1.6 to 3 times too large."}, "notes": ["The gradients are for atoms at rest. Vzz is the tensor's principal value of largest size. A coupling is the size of eQVzz/h, for the isotope's tabulated quadrupole moment Q (Stone, IAEA, INDC(NDS)-0833, 2021). A site's number counts its element's sites in the structure's order. The gradients are calculated with harder PAW data than usual, which can change the gradients at elements other than Re by about a tenth.", "Spin–orbit coupling is left out, which can move the gradients at and beside Re. In our tests it moved some heavy elements' by next to nothing, and Bi's in Bi₂Se₃ by over half.", "The gradients are those of the magnetic state, whose order, uneven filling of the orbitals or slight distortion can give a site a gradient or an asymmetry that the structure's symmetry forbids. Where it makes a site's atoms differ, the largest is given. An NQR line leaves out the hyperfine field of that order, which would split it.", "The remaining notes are on the crystal's structure and ground state.", "In our tests on oxides, the gap in r²SCAN with a U missed measured ones by 0.5 eV on average, and was about as often too wide as too narrow.", "r²SCAN+U+rVV10 can choose the wrong magnetic order, or give one to a crystal that really has none."], "caution": "Some of these results are doubtful; see the notes after them.", "structure": {"cell": {"a": 9.954, "b": 5.946, "c": 5.4, "beta": 92.5}, "sites": [["Mn", "2a", 0, 0, 0], ["Re", "4i", 0.3304, 0, 0.3092], ["O", "4i", 0.1561, 0, 0.2853], ["O", "4i", 0.3743, 0, 0.6193], ["O", "8j", 0.1123, 0.2569, 0.8289]], "relaxed_in": "r²SCAN+U+rVV10 (U = 1.7 eV on Mn)", "starting_structure": "a calculated one from the Materials Project"}, "values": {"sites": {"Mn": {"Vzz_1e21_V_per_m2": 1.29, "asymmetry": 0.06, "isotope": "55Mn", "quadrupole_coupling_size_MHz": 10.3, "highest_NQR_line_MHz": 3.09}, "Re": {"Vzz_1e21_V_per_m2": -11.0, "asymmetry": 0.85, "Vzz_axis": "along b", "isotope": "187Re", "quadrupole_coupling_size_MHz": 517, "highest_NQR_line_MHz": 140}, "O1": {"Vzz_1e21_V_per_m2": 4.19, "asymmetry": 0.1, "isotope": "17O", "quadrupole_coupling_size_MHz": 2.59, "highest_NQR_line_MHz": 0.777}, "O2": {"Vzz_1e21_V_per_m2": 2.19, "asymmetry": 0.18, "isotope": "17O", "quadrupole_coupling_size_MHz": 1.36, "highest_NQR_line_MHz": 0.404}, "O3": {"Vzz_1e21_V_per_m2": 4.26, "asymmetry": 0.2, "isotope": "17O", "quadrupole_coupling_size_MHz": 2.64, "highest_NQR_line_MHz": 0.785}}}, "ground_state": {"method": "r²SCAN+U+rVV10", "program": "dft", "energy_above_hull_meV_per_atom": 0, "magnetic_order": "antiferromagnetic"}, "notes_on_the_results": {"notes": ["By Löwdin's projections, Re's d orbitals hold 4.57 electrons, and dxy + dx²−y² − (dxz + dyz)/2 − dz² is 0.00, with z along the axis of Vzz. These counts move charge from anions to cations, so they compare only between sites with like neighbours, and to about 0.03 electron. A positive imbalance makes Vzz more positive, but uneven p orbitals, which aren't counted, often outweigh it.", "Where the asymmetry is near 1, Vzz's sign and axis say little.", "The remaining notes are on the crystal's structure and ground state.", "The crystal's relaxation began in space group P-3 with 11 atoms in the primitive cell, and didn't keep that symmetry.", "An estimate puts this formula's other structure higher. It rests on a stored DFT result in the DFT code's r²SCAN+U+rVV10."]}, "run_times": {"this_property": ["r²SCAN+U+rVV10 single point with electric field gradients (22 atoms, 192 k-points, spin-polarised, 800 eV cutoff): 3.1 min on 16 vCPUs (AMD EPYC).", "r²SCAN+U+rVV10 single point (22 atoms, 192 k-points, spin-polarised): 43 s on 16 vCPUs (AMD EPYC).", "Together these used 61 vCPU-minutes."]}}